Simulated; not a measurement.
{"formula": "CeUH2Br4", "space_group": "P-6m2", "property": "refractive index and optical absorption", "method": {"name": "r²SCAN+rVV10 by independent particles, moved to HSE06's gap, without excitons, local fields, phonons or spin–orbit coupling", "program": "dft", "known_error": "In our test on PbTe, whose gap spin–orbit coupling nearly closes, this method falsely made it a solar cell of 28% efficiency."}, "notes": ["Spin–orbit coupling, which is left out, splits a partly filled f shell, and may change the gap and this spectrum markedly.", "The onsets share the error of HSE06's gap. We have no test on such magnets, and in our tests on four magnetic dioxides of actinides HSE06 missed the measured gap by 0.3 eV on average.", "The remaining notes are on the crystal's structure and ground state.", "r²SCAN leaves the 4f electron of trivalent Ce at the Fermi level, which can make an insulator a metal. A partly filled 4f shell has several states in r²SCAN, and a calculation can end in one that is up to 0.1 eV per atom above the lowest.", "A partly filled 5f shell has several states in r²SCAN, and a calculation can end in one that is up to 0.1 eV per atom above the lowest, with another gap and another ranking of the magnetic orders.", "The ground state's moments on uranium are the spins alone, without the orbital moments that spin–orbit coupling brings. The real moments on uranium, and their order, may be quite different, or they may vanish.", "r²SCAN puts the filled 5f levels of uranium too high and the empty ones too low, so the real gap may be much wider than r²SCAN's, as it was by 1.5 to 2 eV in our tests of three dioxides.", "The ground state's two gaps alone don't show whether spin–orbit coupling has inverted the bands.", "r²SCAN+rVV10 can choose the wrong magnetic order, or give one to a crystal that really has none."], "caution": "Some of these results are doubtful; see the notes after them.", "values": {"refractive_index_at_long_wavelengths": 2.0, "electronic_permittivity": 4.0, "refractive_index_at_589_nm": 2.05, "refractive_index_at_589_nm_by_polarisation": {"across c": 2.09, "along c": 1.98}, "birefringence_at_long_wavelengths": 0.104, "birefringence_at_589_nm": 0.122, "abbe_number": null, "onset_of_direct_absorption_at_1_per_μm_eV": 2.57, "onset_above_band_gap_eV": 0.17, "onset_of_direct_absorption_at_10_per_μm_eV": 3.71, "direct_absorption_at_589_nm_per_μm": 0, "efficiency_of_an_ideal_solar_cell_0.5_μm_thick_by_direct_absorption_percent": 4.1}, "structure": {"cell": {"a": 4.005, "c": 13.986}, "sites": [["Ce", "1a", 0, 0, 0], ["U", "1b", 0, 0, 0.5], ["H", "1c", "1/3", "2/3", 0], ["H", "1f", "2/3", "1/3", 0.5], ["Br", "2h", "1/3", "2/3", 0.3608], ["Br", "2i", "2/3", "1/3", 0.1397]], "relaxed_in": "r²SCAN+rVV10", "starting_structure": "a calculated one from the Open Quantum Materials Database"}, "ground_state": {"method": "r²SCAN+rVV10", "program": "dft", "energy_above_hull_meV_per_atom": 0, "magnetic_order": "antiferromagnetic"}, "notes_on_the_results": {"notes": ["Spin–orbit coupling takes much of r²SCAN+rVV10's gap, so this spectrum, which lacks it, may be far from the real one.", "Every transition is moved up by 2.23 eV, which makes the least direct gap 2.41 eV, as in HSE06. That is also its band gap, to within 0.02 eV.", "The transition across r²SCAN+rVV10's least direct gap is forbidden or nearly so: its Kane energy 2|p|²/m is under 0.01 eV. No transition at that point up to 3.0 eV higher has a mean Kane energy of 1 eV.", "Some polarisation reaches 1 per μm at 2.54 eV, and each has done so by 3.21 eV. But they don't all reach it at once until 3.66 eV. By axis, it is first reached at 3.09 eV across c and 2.54 eV along c.", "Up to 9 eV, the mean ε₂, smoothed by 0.1 eV, has peaks of 1.0 at 3.8 eV, 1.0 at 4.1 eV, 0.98 at 4.7 eV and 4.4 at 7.7 eV.", "The mean index rises by 0.0662 from 656 to 486 nm, for an Abbe number of 15.9, which doesn't count, since the crystal absorbs at or near those wavelengths.", "Sunlight (AM1.5G) offers 7.5 mA/cm² above the band gap of 2.40 eV, of which a film 500 nm thick on a mirror, with no reflection at its front, absorbs 2.2. With only the radiative loss of a perfect absorber with that gap, a film's efficiency would be 4.1%. That is as uncertain as the absorption near the edge.", "The shift exceeds the gap that it corrects, so the strength of the absorption near the edge is uncertain. Where that absorption is strong, the index is uncertain too, even at long wavelengths. In a magnet one shift for all transitions is crude, and those within an ion's own shell, which colour many such crystals, are missing. Its magnetic order, with its orbitals, has less symmetry than the given structure, and so adds to any difference between polarisations. Domains, or warmth, would average that part out. Local fields would lower the index and the absorption most for light polarised perpendicular to its layers. In our tests on four layered semiconductors, that index less the one within the layers was 0.2 to 0.6 too high, so a large birefringence may be half the real one, and a small one many times too small or of the wrong sign. With uranium, spin–orbit coupling could lower the edge by anything from almost nothing to about 1.2 eV, and no value from this spectrum is corrected for that. If p, d or f levels of uranium form a band edge, spin–orbit coupling mixes them, which can brighten a weak or forbidden transition, though not one that parity forbids, and can shrink the spread between polarisations. r²SCAN+rVV10 misplaces the f levels of Ce and uranium, so the transitions from or to them are unreliable.", "The order of its spins splits polarisations that the given structure makes alike, so the spread of the onsets is unsure, and the birefringence may owe something to that order.", "The remaining notes are on the crystal's structure and ground state.", "A distortion to a lower symmetry shifts atoms by up to 0.01 Å, which is averaged out in the structure that is given."]}, "run_times": {"this_property": ["HSE06 single point with band energies, with its SCF unconverged (16 atoms, 30 k-points, bands at 7 k-points, spin-polarised): 1.8 min on 16 vCPUs (Intel Xeon).", "HSE06 single point with band energies, 2 runs (16 atoms, 30 k-points, bands at 7 k-points, spin-polarised): 14 to 17 min each on 16 vCPUs (Intel Xeon).", "PBEsol+U single point, 2 runs (16 atoms, 8 k-points, spin-polarised): 47 to 55 s each on 4 vCPUs (Intel Xeon).", "PBEsol+U search for the lowest filling of the orbitals (16 atoms, 8 k-points, spin-polarised, light settings): 4.9 min on 4 vCPUs (Intel Xeon).", "r²SCAN+rVV10 single point with independent-particle optics, 2 runs (16 atoms, 96 k-points, spin-polarised): 2.0 min (1 k-point for the optics, 69 empty bands) and 16 min (120 empty bands, k·p interpolation between the k-points) on 16 vCPUs (Intel Xeon).", "Together these used 14 vCPU-hours."]}}